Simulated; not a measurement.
{"property": "capture of carriers at a defect's level", "host": "α-quartz SiO₂", "formula": "SiO2", "space_group": "P3_221", "defect": "Mg on a site of Si next to N on a site of O", "symbol": "Mg_Si–N_O", "level": "(-1/-2)", "series": ["Capture at the levels of Mg_Si–N_O in α-quartz SiO₂", "Capture at the (-1/-2) level of Mg_Si in α-quartz SiO₂, alone and with a neighbouring defect", "Capture at the (-1/-2) level of N_O in α-quartz SiO₂, alone and with a neighbouring defect"], "method": "Every value is calculated by DFT, and not measured, in our plane-wave PAW DFT code. Each is under its method's name: the screened hybrid HSE06; DD-r²SCAN, which is r²SCAN with a share of 1/ε∞ = 0.417 of unscreened exact exchange; the middle-range hybrid HISS; or plain r²SCAN, whose gap is too narrow. The cell has 144 sites, on r²SCAN's lattice, with one mean-value k-point and smooth cutoffs centred on 510 eV (HSE06 and HISS) and 540 eV (DD-r²SCAN and r²SCAN). Each charge's start came from a search of many sites, shapes and spins in r²SCAN and HSE06, on an earlier build. HSE06 relaxed those starts. To find two states that a downhill path joins, one charge's structure is then given the other charge and relaxed. Each method relaxed both states at those spins, and followed each along the line through the minima, with closed shells kept unpolarised. Lower electronic states were searched for at both minima's structures, and not at the other points. The points take a looser SCF tolerance than the default, which moved a test's energy by under 0.2 meV. Where the carrier leaves its orbital on the defect, the difference of the two curves is extended as a straight line. Levels have Kumagai and Oba's correction (Phys. Rev. B 89, 195205), and count from that method's own band edges. The ions beyond the cell are added, as a second vibration that a point charge displaces, to the relaxation energies, Huang–Rhys factors, light, barriers and cross-sections. Cross-sections follow Alkauskas, Yan and Van de Walle (Phys. Rev. B 90, 075202), on each method's anharmonic curves. All take HSE06's electron–phonon coupling with the bands within 26 meV of the edge, uncorrected for the cell's charge, and a point charge's Sommerfeld factor at HSE06's harmonic mean mass. That analysis is by our own code. There is no spin–orbit coupling, dispersion term, vibrational entropy or narrowing of the gap by vibrations.", "lab_check": {"result": "This kind missed most of the marks that were set before it was compared with measurements. Only its levels passed. The figures are HSE06's, mostly for Si, Ge and GaN, and no gate oxide or silicon nitride was checked.", "levels": "Passed in HSE06 and DD-r²SCAN, and missed in the other two. 55 of 57 were found, and missed by 0.13 eV on average (10% of the gap), and by up to 0.67. DD-r²SCAN's missed by 0.13, HISS's by 0.18 and r²SCAN's by 0.28. Differences within a host missed by 0.14 eV, which is 90% of their mean size, though those over 0.2 eV had the right sign in 93% of pairs. The only three in oxides (Ga₂O₃ and ZnO) were all about 0.4 eV too shallow (34 to 71% of their depth). HSE06's gaps of GaN and AlN are 8% too narrow, and the other hybrids' 5 to 16% too wide. Oxides' gaps may be further off.", "relaxation_energies": "Missed. 20 were too large by 0.17 eV on average (53% of the measured mean), as an offset and not a factor, and the other hybrids' were larger still. In GaN about 0.07 eV of that comes from how the measured ones are defined. Changes within a host were good to 28%, and those over 0.1 eV had the right sign in 96% of pairs. Ten phonon energies were 37% too low, largely as they leave out the ions beyond the cell.", "light": "Missed. All 16 energies were too low, by 0.45 eV on average (17%; DD-r²SCAN's missed by 12% and HISS's by 11%) and by up to 1.3 in ZnO, though changes over 0.2 eV within a host all had the right sign. Ten widths in GaN were within 11% on average, but their order was unreliable.", "cross_sections": "Missed badly. 30 of 44 got a value. The 16 that release under three times their relaxation energy were off by a median factor of 10, and by up to 10⁵. The other 14 were off by a median factor of about 6,000, and by up to 10¹⁰ or more, nearly all too low, as were all 7 at attractive centres.", "barriers": "Missed. The cross-sections' own had a value for only 11, which missed by 0.02 eV on average, or as much as their size. Of the 16 classical barriers on the curves, 8 were under 0.1 eV, and the rest were 0.12 to 2.3 eV. So a high barrier or a small cross-section here doesn't show that the real capture is slow."}, "known_error": "A random sample, of 69 levels of 25 defects, was repeated in HSE06 in a cell about twice as large, at one k-point. In gaps over 2 eV the levels moved by 0.3% of the gap on average, the relaxation energies by 1.5% of their mean and the barriers by 5% of theirs. In narrower gaps those were 1.3%, 7% and 27%, the last mostly in a few cases. Cross-sections typically moved under twofold, but at worst by over 10⁵ (in Ge). By the later, fuller set of those repeats, about one in nine distances between the minima, and one in seven Huang–Rhys factors, moved by 10% or more. Searching 26 crossings in all coordinates changed their barriers by about 20% of their mean, and lowered 5 by over 0.1 eV. In a small cell, VASP's HSE06 repeated 172 sums of the two relaxation energies to 0.3% of their mean in the wider gaps, and to 0.5% in the narrower. In one more it ended in another electronic state, and was 55% higher. A barrier that rests on an extended curve is rough. Searching 61 defects again, with three times the random moves, found a lower state at 7 of their 183 stable charges (4%).", "definitions": "Q is the mass-weighted distance along the straight line from the higher charge's minimum (x = 0) to the lower's (x = 1). A charge's relaxation energy is its energy at the other's structure above its own minimum. Its phonon energy is from the cell's curvature along Q about that minimum, and its Huang–Rhys factor counts the phonons in its relaxation. A barrier on the curves is the least classical energy at which the two states meet, with the carrier at its band's edge. Tunnelling or a crossing off the line can make a real activation energy far lower, and a repulsive centre's field adds to it. Marcus's is (released − λ)²/4λ, for the mean relaxation energy λ, where the two are within twofold. A capture is inverted if it releases more than the final charge's relaxation energy. Light's energies are vertical ones, between the level and that band's edge. They're given where they lie in the gap and both charges keep the carrier on the defect, and don't show that it glows. A width is at half height, for a Gaussian. It takes one vibration along the line for all those in the cell, and so is narrower than they would give wherever soft and stiff ones both take part. A cross-section is for direct capture by many phonons alone, into one final structure, and is the coefficient over √(3kT/m), with the density-of-states mass. It leaves out capture through excited or hydrogen-like states, other vibrations, Auger capture and light, so a real one can be far larger. The carrier is taken to be in its band, though many oxides trap holes by themselves. A host's atom between the sites, with an empty site beside it, has sometimes just swung aside by about 1 Å, with its bonds whole. A small v is a vacancy.", "notes_with_values_in_HSE06_unless_they_name_another_method": ["Some of these results are doubtful; see the notes after them."], "band_gap_eV": {"HSE06": 7.82, "DD-r²SCAN": 10.58, "HISS": 8.97, "r²SCAN": 6.61}, "level_above_valence_band_eV": {"HSE06": 4.72, "DD-r²SCAN": 6.63, "HISS": 5.51, "r²SCAN": 3.81}, "distance_between_the_minima_u½Å": {"HSE06": 3.24, "DD-r²SCAN": 3.11, "HISS": 3.18, "r²SCAN": 3.24}, "longest_move_of_an_atom_Å": {"HSE06": 0.36, "DD-r²SCAN": 0.34, "HISS": 0.35, "r²SCAN": 0.36}, "part_of_each_relaxation_energy_from_ions_beyond_the_cell_eV": 0.33, "states": [{"charge": -1, "net_spin_μB": 2, "structure_in_HSE06": "One N lies on a 2-fold site of O, with 1 Si at 1.76 Å and 1 Mg at 2.12 Å. One Mg lies 0.50 Å from a 4-fold site of Si, with 3 O at 1.84 to 1.86 Å and 1 N at 2.12 Å. Those two atoms are 2.12 Å apart.", "relaxation_energy_eV": {"HSE06": 1.45, "DD-r²SCAN": 1.56, "HISS": 1.56, "r²SCAN": 1.29}, "phonon_energy_meV": {"HSE06": 30, "DD-r²SCAN": 33, "HISS": 32, "r²SCAN": 29}, "Huang_Rhys_factor": {"HSE06": 39.0, "DD-r²SCAN": 40.0, "HISS": 41.0, "r²SCAN": 36.0}}, {"charge": -2, "net_spin_μB": 1, "structure_in_HSE06": "One N lies 0.41 Å from a 2-fold site of O, with 1 Si at 1.66 Å and 1 Mg at 2.01 Å. One Mg lies on a 4-fold site of Si, with 3 O at 1.88 to 1.90 Å and 1 N at 2.01 Å. Those two atoms are 2.01 Å apart.", "relaxation_energy_eV": {"HSE06": 1.6, "DD-r²SCAN": 1.66, "HISS": 1.67, "r²SCAN": 1.52}, "phonon_energy_meV": {"HSE06": 33, "DD-r²SCAN": 35, "HISS": 34, "r²SCAN": 32}, "Huang_Rhys_factor": {"HSE06": 41.0, "DD-r²SCAN": 41.0, "HISS": 42.0, "r²SCAN": 40.0}}], "electron_capture": {"reaction": "Mg_Si–N_O(-1) + e⁻ → Mg_Si–N_O(-2)", "centre": "repulsive", "energy_released_eV": {"HSE06": 3.1, "DD-r²SCAN": 3.95, "HISS": 3.46, "r²SCAN": 2.8}, "barrier_rests_on_an_extended_curve_in": "HSE06, DD-r²SCAN, HISS and r²SCAN", "Marcus's_barrier_eV": {"HSE06": 0.41, "DD-r²SCAN": 0.85, "HISS": 0.53, "r²SCAN": 0.35}, "emitted_light_eV": {"HSE06": 1.5, "DD-r²SCAN": 2.29, "HISS": 1.79, "r²SCAN": 1.28}, "its_width_at_0_K_eV": {"HSE06": 0.67, "DD-r²SCAN": 0.69, "HISS": 0.68, "r²SCAN": 0.66}, "absorbed_light_that_frees_the_carrier_eV": {"HSE06": 4.55, "DD-r²SCAN": 5.52, "HISS": 5.02, "r²SCAN": 4.08}, "doubts_on_the_cross_section": "With the coupling at Mg_Si–N_O(-1) instead, HSE06 gives 1.3e-24 cm². A point charge overstates the repulsion of so heavy or weakly screened a carrier.", "direct_multiphonon_cross_section_at_300_K_cm²": {"HSE06": 1e-22, "DD-r²SCAN": "under 1e-24", "HISS": 6.5e-24, "r²SCAN": 6.1e-22}, "in_HSE06": {"coupling_eV_per_u½Å": 0.021, "coupling_taken_at": "Mg_Si–N_O(-2)", "Sommerfeld_factor_at_300_K": 3.5e-05, "coefficient_at_300_K_cm³_per_s": 1.7e-15, "cross_section_cm²": {"150 K": 1e-24, "450 K": 1.6e-21}, "its_activation_energy_near_300_K_eV": 0.18}}, "hole_capture": {"reaction": "Mg_Si–N_O(-2) + h⁺ → Mg_Si–N_O(-1)", "centre": "attractive", "energy_released_eV": {"HSE06": 4.72, "DD-r²SCAN": 6.63, "HISS": 5.51, "r²SCAN": 3.81}, "barrier_rests_on_an_extended_curve_in": "HSE06, DD-r²SCAN, HISS and r²SCAN", "barrier_on_the_curves_eV": {"HSE06": "over 2.5", "DD-r²SCAN": "over 2.5", "HISS": "over 2.5"}, "Marcus's_barrier_eV": {"HSE06": 1.67, "DD-r²SCAN": "over 2.5", "HISS": 2.36, "r²SCAN": 1.03}, "emitted_light_eV": {"HSE06": 3.27, "DD-r²SCAN": 5.06, "HISS": 3.96, "r²SCAN": 2.52}, "its_width_at_0_K_eV": {"HSE06": 0.62, "DD-r²SCAN": 0.66, "HISS": 0.66, "r²SCAN": 0.58}, "absorbed_light_that_frees_the_carrier_eV": {"HSE06": 6.33, "DD-r²SCAN": 8.29, "HISS": 7.18, "r²SCAN": 5.33}, "doubts_on_the_cross_section": "In HSE06 the capture releases over three times its relaxation energy, where one vibration gives far too little, and other routes usually take over. An attractive centre often captures much faster through its hydrogen-like states.", "direct_multiphonon_cross_section_at_300_K_cm²": {"HSE06": "under 1e-24", "DD-r²SCAN": "under 1e-24", "HISS": "under 1e-24", "r²SCAN": 2.1e-24}, "in_HSE06": {"coupling_eV_per_u½Å": 0.0057, "coupling_taken_at": "Mg_Si–N_O(-1)", "Sommerfeld_factor_at_300_K": 130.0}}, "agreement_between_methods": {"the_level_lies": {"in the gap's upper half": "HSE06, DD-r²SCAN, HISS and r²SCAN"}, "the_lower_barrier_on_the_curves_is": {"the electron's": "HSE06, DD-r²SCAN, HISS and r²SCAN"}, "the_electron's_capture_is": {"inverted": "HSE06, DD-r²SCAN, HISS and r²SCAN"}, "the_hole's_capture_is": {"inverted": "HSE06, DD-r²SCAN, HISS and r²SCAN"}, "range_of_λ_among_the_hybrids_as_percent_of_its_mean": 5}, "atoms_in_HSE06": {"orbital_that_takes_the_carrier": "By Löwdin's projections at x = 0.5 and one k-point, which can make like atoms differ, it has 83% on N1 (mostly p), and 0% on the half of the atoms that is furthest from the defect.", "bonds_and_near_distances_that_change_most_Å_from_-1_to_-2": ["N1–Mg1 2.119 → 2.009", "Si1–N1 1.756 → 1.659", "O1–Mg1 1.837 → 1.887", "O5–Si1 1.597 → 1.646", "Si1–O4 1.602 → 1.645", "O3–Mg1 1.860 → 1.897"], "columns": "atom | place at x = 0, in Å from the defect's middle | move to x = 1, in Å | moments at x = 0 and 1, in μB | Bader charges likewise", "nearest_atoms": ["N1 | -0.67 -0.37 0.74 | 0.11 -0.21 0.28 | 1.64 0.79 | -0.86 -1.58", "Mg1 | 0.67 0.37 -0.74 | -0.23 -0.09 0.22 | 0.04 0.03 | 1.75 1.74", "Si1 | -2.27 -0.12 1.40 | 0.14 -0.09 -0.02 | 0.13 0.09 | 3.30 3.27", "O1 | 2.26 0.59 0.15 | -0.05 -0.05 -0.09 | 0.00 0.00 | -1.66 -1.66", "O2 | -0.40 1.86 -1.03 | 0.12 0.06 -0.06 | 0.04 0.00 | -1.64 -1.66", "O3 | 0.33 -1.02 -1.93 | -0.02 0.04 0.00 | 0.02 0.01 | -1.65 -1.65", "O4 | -2.13 1.00 2.53 | -0.03 -0.04 0.00 | 0.03 0.03 | -1.67 -1.67", "O5 | -3.20 0.36 0.19 | 0.08 -0.02 -0.01 | 0.02 0.00 | -1.67 -1.68", "O6 | -2.76 -1.52 2.01 | -0.17 0.01 -0.06 | 0.02 0.01 | -1.68 -1.69"]}, "curves_in_HSE06": {"columns": "x | Q in u½Å | the cell's energy in eV above its own minimum, of Mg_Si–N_O(-1) | of Mg_Si–N_O(-2). Brackets mark a point that the curve leaves out, as one charge's electrons are changing their state there or before it, and a dash one that wasn't obtained.", "points": ["-1.43 | -4.64 | 2.612 | –", "-1.07 | -3.46 | 1.411 | –", "-0.71 | -2.30 | 0.609 | –", "-0.35 | -1.14 | 0.145 | (2.255)", "0.00 | 0.00 | 0.000 | 1.272", "0.25 | 0.81 | 0.072 | 0.726", "0.50 | 1.62 | 0.285 | 0.328", "0.75 | 2.43 | 0.635 | 0.083", "1.00 | 3.24 | 1.118 | 0.000", "1.33 | 4.29 | 1.928 | 0.147", "1.66 | 5.36 | (2.886) | 0.607", "1.99 | 6.44 | – | 1.406", "2.33 | 7.56 | – | 2.606"]}, "host_crystal": {"primitive_cell_Å": ["4.9192 0.0000 0.0000", "-2.4596 4.2602 0.0000", "0.0000 0.0000 5.4160"], "supercell_matrix": [[-2, 1, 0], [-2, -3, 0], [2, 1, 2]], "nearest_image_Å": 13, "means_over_directions_in_r²SCAN": {"optical_permittivity": 2.4, "static_permittivity": 4.5, "mean_longitudinal_optical_phonon_meV": 124}, "masses_of_one_band_and_valley_in_HSE06": {"electron": {"density_of_states": 0.49, "harmonic_mean": 0.49}, "hole": {"density_of_states": 4.2, "harmonic_mean": 3.0}}}, "notes_on_the_results": {"notes_with_values_in_HSE06_unless_they_name_another_method": ["In the search for starts this pair at -2 lay above its separated parts at every Fermi level, so there it isn't bound, and would last only while they can't move.", "A level that involves a strongly relaxed state can depend on the cell. "]}, "run_times": ["HSE06 relaxation and search for lower electronic states in our DFT code, 3 runs (144 atoms): 22 to 32 s each on one H100.", "HSE06 in our DFT code: both charges' relaxations, the points of both curves, and the searches for lower electronic states (144 atoms): 203 s on one H100.", "HSE06 relaxation of the perfect supercell, and band edges in the primitive cell, in our DFT code (144 atoms): 15 s on one H200.", "HSE06 electron–phonon couplings with the band edges in our DFT code (144 atoms): 143 s on one H100.", "DD-r²SCAN in our DFT code: both charges' relaxations, the points of both curves, and the searches for lower electronic states (144 atoms): 284 s on one H100.", "DD-r²SCAN relaxation of the perfect supercell, and band edges in the primitive cell, in our DFT code (144 atoms): 14 s on one H200.", "HISS in our DFT code: both charges' relaxations, the points of both curves, and the searches for lower electronic states (144 atoms): 347 s on one H100.", "HISS relaxation of the perfect supercell, and band edges in the primitive cell, in our DFT code (144 atoms): 24 s on one H200.", "r²SCAN in our DFT code: both charges' relaxations, the points of both curves, and the searches for lower electronic states (144 atoms): 907 s on 32 vCPUs (AMD EPYC 9755).", "r²SCAN relaxation of the perfect supercell, and band edges in the primitive cell, in our DFT code (144 atoms): 10 s on 32 vCPUs (AMD EPYC)."]}